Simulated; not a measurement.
{"formula": "NbVPd2", "space_group": "P4/mmm", "property": "magnetocrystalline anisotropy and orbital moments", "method": {"name": "r²SCAN with spin–orbit coupling, in the projected form, by second variation, summed by tetrahedra", "program": "dft", "known_error": "On 20 ferromagnetic metals in our tests, given their measured structures and orders, it had the measured easy direction for 16 and the anisotropy constant within a factor of two for 10, but another order can reverse its sign. r²SCAN has no unique form for spins that can tilt. On 60 random magnets with small cells, in the DFT code but with smearing, older PAW data and coarser k-meshes, the spin–orbit part in its multicollinear form, which we trust less, differed from the projected form's by a median of 21%, and had the other sign for 6. In the projected form, second variation came within 10% of self-consistent runs for 56 of the 58 of those that had both."}, "notes": ["In the calculated order, spins are opposed in half of the V–V pairs at 2.78 Å and in all at 3.93 Å. The real crystal's pattern can be another.", "The anisotropy is for 0 K, and includes the dipolar energy. We haven't tested the orbital moments against measurements."], "caution": "The crystal's structure or ground state is in some doubt; see the notes after the results.", "values": {"anisotropy_constant_MJ_per_m3": 0.34, "anisotropy_energy_meV_per_magnetic_atom": 0.13, "easy_axis": "a", "hard_axis": "b", "direction_is_clear_of_the_k_point_error": true, "orbital_moments_μB": {"spins along a": {"V": -0.011}, "spins along c": {"V": -0.013}}}, "structure": {"cell": {"a": 2.776, "c": 7.931}, "sites": [["Nb", "1a", 0, 0, 0], ["V", "1b", 0, 0, 0.5], ["Pd", "2h", 0.5, 0.5, 0.2616]], "relaxed_in": "r²SCAN", "starting_structure": "a calculated one from the Alexandria database"}, "ground_state": {"method": "r²SCAN", "program": "dft", "energy_above_hull_meV_per_atom": 83, "magnetic_order": "antiferromagnetic"}, "notes_on_the_results": {"notes": ["Spin–orbit coupling is added to the collinear state by second variation. In r²SCAN the spin moments within atomic spheres are V ±1.71 μB.", "The easiest direction is a. Spins along c cost 0.131 meV per magnetic atom more, and along b, the hardest, 0.190. The barrier between the first two is K = 0.344 MJ/m³, to within about 0.022 from the k-points and how they are summed. The order has less symmetry than the crystal, and this is for the domain whose spins are reversed by the shortest step along b and kept by that along a.", "In meV per magnetic atom, the energy along c less that along a is made of +0.094 from spin–orbit coupling in second variation with smearing, +0.017 from removing the smearing and +0.020 from the dipolar fields between the atoms (without a sample's shape). Half the change in each element's spin–orbit energy is Nb −0.026, V +0.015, Pd +0.108. That splits what two elements cause together equally between them, and would add up to the first part if second order were exact.", "Orbital moments are means over a site's atoms, projected on orthogonalised (Löwdin) atomic orbitals, in second variation, and positive where parallel to the atom's spin.", "The dipolar part is summed over the spin density of the run without spin–orbit coupling. It leaves out each atom's field on itself, taking an atom to be all the points that lie nearest to it. With touching spheres as the atoms, it would be +0.022 meV per magnetic atom, in place of +0.020.", "In its projected form, r²SCAN sees the spin density only along the direction that is being tested, so a tilt of the spins away from that direction has no exchange field.", "The finest k-mesh has 3,328 points. The directions' energies are summed on it by tetrahedra, which have no smearing but converge more slowly with the k-mesh. The density, the spin and orbital moments and the elements' shares have a Gaussian smearing of 0.1 eV. The PAW data and the cutoff, of 429 eV, are the defaults of the DFT code.", "The remaining notes are on the crystal's structure and ground state.", "Only some starts reach its moments, and DFT often gives such a metal moments that the real one lacks, so this one's may not be real.", "In its magnetic order, a distortion strains the crystal by up to 0.4%, which is averaged out in the structure that is given."]}, "run_times": {"this_property": ["r²SCAN single point (8 atoms, 416 k-points, spin-polarised): 30 s on 4 vCPUs (Intel Xeon).", "NumPy and SciPy, dipolar sum over the spin density: 2 s on 4 vCPUs (Intel Xeon).", "r²SCAN single point with force-theorem magnetic anisotropy, continued from the converged state, 2 runs (8 atoms, 416 k-points, spin-polarised): 66 s and 3.6 min (3,328-point k-mesh for the non-self-consistent bands) on 4 vCPUs (Intel Xeon).", "Together these used 21 vCPU-minutes."]}}